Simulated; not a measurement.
{"formula": "GdPt", "space_group": "Pnma", "property": "relaxed structure and ground state", "method": {"name": "rev-vdW-DF2", "program": "VASP 6.6.1", "in_general": "The crystal is relaxed with density functional theory in VASP, a plane-wave PAW code, using rev-vdW-DF2, a nonlocal van der Waals functional, with spin. DFT starts from a learned potential's guess (PET-MAD or PET-OMat) where that lies near the starting structure, and from the starting structure too where the guess goes far. A few collinear magnetic orders are tried wherever a moment survives, and the relaxation keeps the starting symmetry unless such an order lowers it. All this is at 0 K, for perfectly ordered crystals, without zero-point energy, spin–orbit coupling or a Hubbard U. VASP gives the energies, forces and stresses, and our own optimiser moves the atoms and the cell, with the stress corrected for the finite cutoff."}, "caution": "Some of these results are doubtful; see the notes after them.", "values": {"volume_Å3_per_atom": 22.45, "density_g_per_cm3": 13.03, "formation_energy_eV_per_atom": -1.245, "band_gap_eV": 0.0, "magnetic_order": "ferromagnetic", "net_spin_moment_μB_per_formula_unit": 7.13, "largest_atomic_spin_moment_μB": 6.96}, "structure": {"cell": {"a": 7.123, "b": 4.496, "c": 5.608}, "sites": [["Gd", "4c", 0.1824, 0.25, 0.1427], ["Pt", "4c", 0.0445, 0.25, 0.6572]], "relaxed_in": "rev-vdW-DF2", "starting_structure": "a measured one from the Crystallography Open Database", "before_relaxation": {"space_group": "Pnma", "cell": {"a": 7.164, "b": 4.458, "c": 5.574}, "sites": [["Gd", "4c", 0.185, 0.25, 0.144], ["Pt", "4c", 0.04, 0.25, 0.653]]}}, "measured": ["Measured at an unlisted temperature: a = 7.164 Å, b = 4.458 Å and c = 5.574 Å (Acta Crystallographica 14, 946, 1961; COD 2310168). The relaxed volume is 0.9% larger. In the measured cell, the relaxed fractional coordinates put every atom within 0.04 Å of its measured place."], "notes_on_the_results": {"notes": ["Relaxed GdPt: space group Pnma, 8 atoms in the primitive cell, 22.45 Å³ per atom, 13.03 g/cm³", "Neighbours: Gd has 7 Pt at 2.89 to 3.08 Å and 8 Gd (4 at 3.72, 2 at 3.76 and 2 at 3.79 Å). Pt has 7 Gd at 2.89 to 3.08 Å and 2 Pt at 2.93 Å.", "Formation energy: −1.245 eV per atom, from hcp Gd (space group P6_3/mmc, antiferromagnetic in rev-vdW-DF2, unlike the real metal) and fcc Pt (space group Fm-3m).", "Magnetism: undecided, since the lowest states are too close to rank with confidence. One has opposed spins and no net moment, and the results here are for another, which is ferromagnetic, with a net moment of 7.13 μB per formula unit (μ₀M = 1.851 T). The moments within atomic spheres, whose radii are about 0.4 of each atom's shortest bond and so grow with it, are Gd 6.96 μB.", "This is the lowest state found from 13 collinear starts. On the structure relaxed from parallel spins, rougher runs with fewer k-points give the states these energies in meV per Gd, by the share of Gd–Gd pairs that are opposed: half at 3.72 Å, all at 3.76 Å and none at 5.61 Å, −1.4; half at 3.72 Å, all at 3.76 Å and all at 5.61 Å, −1.0; parallel, 0; half at 3.72 Å, half at 3.76 Å and none at 5.61 Å, +0.2; all at 3.72 Å, all at 3.76 Å and none at 5.61 Å, +1.3. With the full k-points, and relaxed only where that promised a gain, the best other state lies 0.4 meV per Gd higher. The list leaves out further states, from +1.3 up.", "Band gap (rev-vdW-DF2): none, so it is a metal. The density of states at the Fermi level, averaged over about 0.1 eV, is 0.65 per eV per atom. Its spin polarisation is 6%, in favour of the minority spin."]}, "run_times": {"this_calculation": ["VASP, rev-vdW-DF2 single point, 11 runs (8 atoms, spin-polarised): from 58 s (24 k-points, light settings) to 6.0 min (240 k-points) on 16 vCPUs, summing to 35 min.", "VASP, rev-vdW-DF2 single point, 9 runs (16 atoms, spin-polarised): from 3.3 min (72 k-points, light settings) to 8.8 min (120 k-points) on 32 vCPUs, summing to 48 min.", "The learned potential PET-OMat, finite-difference Hessian to precondition DFT's relaxation (8 atoms): 12 s on 4 vCPUs (AMD EPYC).", "VASP, rev-vdW-DF2 relaxation (8 atoms, 120 k-points, spin-polarised, 4 steps): 11 min on 16 vCPUs (Intel Xeon).", "VASP, rev-vdW-DF2 single point with band energies (8 atoms, 240 k-points, bands at 150 k-points, spin-polarised): 9.5 min on 16 vCPUs (AMD EPYC).", "Together these used 41 vCPU-hours."]}}